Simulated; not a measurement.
{"formula": "Ag4SiO4", "space_group": "P4_2/n", "property": "point defect", "of": {"defect": "B on Si's site"}, "method": {"name": "HSE06 supercell at one k-point, with the atoms held where r²SCAN left them after a search in PBEsol, and corrected for its size", "program": "VASP 6.6.1, with our DFT code for the band gap and the permittivities, and pydefect 0.10.1 for the correction", "known_error": "Only two deep acceptors' levels were checked, which were 0.06 and 0.13 eV deeper than measured."}, "notes": ["Charges from +3 to −1 were calculated, in a supercell of 72 atoms whose images lie 10.5 Å apart. There, at one mean-value k-point, away from Γ, VASP relaxed 15 defect structures with PBEsol, and then, with r²SCAN, the best at each charge that the defect held. A relaxation stops, often at its first step in the second functional, once it is predicted to gain under 4 meV more in the first or 8 meV in the second, and that gain is counted. One that runs out of steps may have up to 50 meV left. The size correction (after Kumagai and Oba) uses a static permittivity of 8.6 to 9.1 by axis.", "Only the nearest neighbours are listed, so longer bonds may be left out.", "The remaining notes are on the crystal's structure and ground state.", "r²SCAN puts Cu's and Ag's filled d levels too high, so such a compound's gap is typically 0.8 to 1.5 eV too narrow, and can close."], "caution": "Some of these results are doubtful; see the notes after them.", "structure": {"origin_choice": 2, "cell": {"a": 7.415, "c": 4.758}, "sites": [["Ag", "8g", 0.0733, 0.6389, 0.208], ["Si", "2a", 0.25, 0.25, 0.25], ["O", "8g", 0.0794, 0.1871, 0.0549]], "relaxed_in": "r²SCAN", "starting_structure": "a measured one from the Crystallography Open Database"}, "values": {"host_band_gap_eV": 1.85, "stable_charges": [0, -1], "transition_levels": [{"charges": "0/-1", "above_valence_band_eV": null, "below_conduction_band_eV": null}]}, "ground_state": {"method": "r²SCAN", "program": "our DFT code", "energy_above_hull_meV_per_atom": 0, "magnetic_order": "none"}, "notes_on_the_results": {"notes": ["VASP then ran HSE06 on three of the defect's structures and on the perfect cell, with the atoms held. Those are the states that were stable in r²SCAN or might become so, and the hybrid hasn't tested any other charge. The valence-band top is the perfect cell's highest level, moved by r²SCAN's step from its k-point to the true top, and the gap of 1.8 eV is HSE06's by our DFT code.", "A carrier that is widely spread in r²SCAN isn't shown to be localised in the hybrid. In so small a cell its exchange with itself and the size correction then make its level too deep, so that isn't settled. In our tests such acceptors came out 0.15 to 0.35 eV deeper than measured.", "As the Fermi level rises through the gap, the defect's charge goes from 0 to −1. (0/−1) isn't settled, and came out 0.51 eV above the valence-band top and 1.34 eV below the conduction-band bottom. No positive state was found to be stable in the gap (though the crossing (+1/0) lies only 0.02 eV inside the valence band).", "Counting from the valence-band top, the study from r²SCAN's energies, in the same gap, has (0/−1) not settled.", "At a charge of −1, it has 4 O at 1.48 Å, where Si had 4 O at 1.64 Å. At a charge of 0, with one unpaired electron and 56% of the atoms' spin on four O and one Ag, it has 4 O at 1.48 Å, where Si had 4 O at 1.64 Å.", "At a charge of 0 the structure wasn't relaxed in the hybrid, and may spread the hole too far in so polar a crystal, so its level may be deeper."]}, "run_times": {"this_property": ["Our DFT code, r²SCAN single point (18 atoms, 45 k-points): 9 s on 4 vCPUs (AMD EPYC).", "Our DFT code, HSE06 single point with band energies (18 atoms, 54 k-points, bands at 2 k-points): 82 s on 16 vCPUs (AMD EPYC).", "Our DFT code, r²SCAN single point with band energies (18 atoms, 64 k-points, bands at 4 k-points): 10 s on 4 vCPUs (AMD EPYC).", "Our DFT code, r²SCAN DFPT Γ-point phonons, permittivity and Born charges with their ground state (18 atoms, 90 k-points, further k-points of its own for the field's response): 4.6 min on 4 vCPUs (Intel Xeon 6975P-C).", "pydefect, finite-size charge corrections, 24 runs: 2 to 3 s each on 4 vCPUs (AMD EPYC), summing to 54 s.", "Its runs, timed or not, include those on the perfect crystal, and the semilocal search for the defect's structures."]}}